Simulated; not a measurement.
{"formula": "TaVFe4", "space_group": "F-43m", "property": "Bader charges", "method": {"name": "r²SCAN, with Bader's analysis of the density", "program": "our DFT code", "known_error": "In our tests on over 100 crystals, our DFT code's and VASP's mean charges of an element differed by 0.01 e in the median, and by about 0.3 e at most, in perchlorates, where our DFT code's match a calculation with all the electrons."}, "notes": ["A Bader charge is not an oxidation state: in a salt it's usually smaller, and in an alloy it also counts how the atoms share the space.", "Our own script averages the atoms' charges, and gives any maximum of the density on a bond between two like atoms of a non-metal or metalloid to those atoms.", "Electrons between the atoms, as in an electride, count as an atom's unless the density has a maximum there.", "The values leave out spin–orbit coupling.", "The remaining notes are on the crystal's structure and ground state.", "r²SCAN puts the magnetic metals Cr, Fe and Co too low in energy beside many of their compounds, so one that has been made can seem unstable, most of all where that element is among its competing phases.", "r²SCAN can give a metal moments that are too large, or that the real one lacks, and can choose the wrong order."], "values": {"mean_charges_e": {"Ta": 0.89, "V": 0.94, "Fe": -0.46}, "mean_basin_volumes_Å3": {"Ta": 15.3, "V": 11.1, "Fe": 12.7}}, "structure": {"cell": {"a": 6.761}, "sites": [["Ta", "4a", 0, 0, 0], ["V", "4c", 0.25, 0.25, 0.25], ["Fe", "16e", 0.6248, 0.6248, 0.6248]], "relaxed_in": "r²SCAN", "starting_structure": "a calculated one from the Alexandria database"}, "ground_state": {"method": "r²SCAN", "program": "our DFT code", "energy_above_hull_meV_per_atom": 100, "magnetic_order": "ferrimagnetic"}, "run_times": {"this_property": ["Our DFT code, r²SCAN single point with Bader charges (6 atoms, 11×11×11 k-mesh, spin-polarised): 59 s on 4 vCPUs (AMD EPYC)."]}}